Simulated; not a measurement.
{"formula": "Ca6N3H2", "space_group": "C2/m", "property": "orbital make-up of the electronic states", "method": {"name": "r²SCAN, with Löwdin's projections of the states", "program": "our DFT code", "known_error": "In our tests on 61 crystals, our DFT code and VASP agreed within 0.05 eV on a centre and 1 point on a share nine times in ten, but another choice of orbitals often changes a share by 10 to 60% of itself, and typically moves a centre by 0.1 eV, or by 0.3 for an early metal's d and 0.7 for a metal's p."}, "notes": ["Our DFT code projects the states on free atoms' orbitals, made orthogonal by Löwdin's method, and our own script averages over energy, so counts and shares are approximate.", "A shell's centre is the mean energy of the middle 80% of its filled states, over all its element's atoms, and its marks are the means around their 10% and 90% points. Its count includes its share of the bonds, so a formally empty shell has one too.", "What a shell has below the lowest energy that is counted, as in the 2s bands of N, O and F, is left out, so its count can be short.", "Energies are from the valence-band top, and states are counted down to −12 eV. A shell may have gaps between its marks, so its centre is a mean and needn't be a level. Weight in a distant band can pull a mark far out, and the centre too.", "The shares of the highest filled and the lowest empty state are means over any states that are degenerate with them. Those within 0.3 eV can differ, since a flatter band nearby can outweigh that state.", "The empty d shell of Ca is projected on for the shares, and not for the counts.", "The d shell of Ca is wide enough to take in part of the neighbours' states, so its weight in the filled states can be too high.", "The remaining notes are on the crystal's structure and ground state.", "r²SCAN can choose the wrong magnetic order, or give one to a crystal that really has none."], "caution": "Some of these results are doubtful; see the notes after them.", "values": {"filled_shells": {"N 2p": {"electrons_per_atom": 4.9, "centre_eV": -1.29, "lower_mark_eV": -2.0, "upper_mark_eV": -0.9}, "H 1s": {"electrons_per_atom": 1.6, "centre_eV": -3.87, "lower_mark_eV": -4.5, "upper_mark_eV": -2.3}}, "shares_within_0.3_eV_of_the_valence_band_top_percent": {"Ca 3d": 41, "N 2p": 23, "H 1s": 1, "the rest": 35}, "shares_within_0.3_eV_of_the_conduction_band_bottom_percent": {"Ca 3d": 45, "N 2p": 10, "H 1s": 1, "the rest": 44}, "shares_of_the_highest_filled_state_percent": {"Ca 3d": 45, "N 2p": 20, "H 1s": 1, "the rest": 34}, "shares_of_the_lowest_empty_state_percent": {"Ca 3d": 47, "N 2p": 10, "the rest": 43}}, "structure": {"cell": {"a": 6.195, "b": 10.726, "c": 6.254, "beta": 109.26}, "sites": [["Ca", "4i", 0.2596, 0, 0.7925], ["Ca", "8j", 0.2346, 0.169, 0.2112], ["N", "2a", 0, 0, 0], ["N", "4g", 0, 0.3333, 0], ["H", "4h", 0, 0.1674, 0.5]], "relaxed_in": "r²SCAN", "starting_structure": "a calculated one from the Alexandria database"}, "ground_state": {"method": "r²SCAN", "program": "our DFT code", "energy_above_hull_meV_per_atom": 17, "magnetic_order": "antiferromagnetic"}, "notes_on_the_results": {"notes": ["The rest of the states lies in shells that aren't named, such as most elements' outer s, or in no orbital, as between the atoms. At the conduction-band bottom it is so large that the named shells are a poor description. Most metals' empty p shells aren't projected on, so their neighbours' counts and shares take in part of that weight.", "The remaining notes are on the crystal's structure and ground state.", "Each spin is spread over several atoms or lies between them. The spin density's absolute value adds up to 0.92 μB per formula unit, and the moments within atomic spheres, without their signs, to 0.12. The state that counts as parallel spins has a net moment of 1.00 μB per formula unit."]}, "run_times": {"this_property": ["Our DFT code, r²SCAN single point with density of states, 2 runs (22 atoms, 60 k-points, 480-point k-mesh for the density of states, spin-polarised): 90 s to 3.3 min each on 16 vCPUs (Intel Xeon).", "Of these, the runs added for the analysis of the shells (methods run: r²SCAN) used 24 vCPU-minutes.", "Of these, the runs added for the analysis of the band edges (methods run: r²SCAN) used 53 vCPU-minutes.", "A calculation may also rest on runs that weren't added for it."]}}